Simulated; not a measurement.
{"formula": "CsAgLaBr5", "space_group": "C2/c", "property": "refractive index and optical absorption", "method": {"name": "r²SCAN+rVV10 by independent particles, moved to HSE06's gap, without excitons, local fields, phonons or spin–orbit coupling", "program": "dft", "known_error": "In our tests on 54 crystals with direct gaps over 1.2 eV, it missed the refractive index measured below the gap by 3% on average, while Abbe numbers were about a quarter too high, and absorption near the edge was often only half the measured."}, "notes": ["r²SCAN+rVV10 misplaces the f levels of La, so the transitions from or to them are unreliable.", "The onsets rest on HSE06's gap, which is too narrow in such halides, and leave out excitons, which lower a real edge and so take back part of that error. In our tests on five, that gap lay from 1.5 eV under the measured edge of absorption to 0.3 above it.", "The remaining notes are on the crystal's structure and ground state.", "r²SCAN+rVV10 puts Cu's and Ag's filled d levels too high, so such a compound's gap is typically 1 to 2 eV too narrow, and can close."], "caution": "Some of these results are doubtful; see the notes after them.", "values": {"refractive_index_at_long_wavelengths": 1.81, "electronic_permittivity": 3.27, "refractive_index_at_589_nm": 1.85, "refractive_index_at_589_nm_by_polarisation": {"at 35° from c": 1.83, "at 53° from a": 1.86, "along b": 1.87}, "birefringence_at_long_wavelengths": 0.034, "birefringence_at_589_nm": 0.04, "abbe_number": 25, "onset_of_direct_absorption_at_1_per_μm_eV": 4.4, "onset_above_band_gap_eV": 0.1, "onset_of_direct_absorption_at_10_per_μm_eV": 4.67, "direct_absorption_at_589_nm_per_μm": 0, "efficiency_of_an_ideal_solar_cell_0.5_μm_thick_by_direct_absorption_percent": 0.0}, "structure": {"cell": {"a": 9.297, "b": 12.946, "c": 10.72, "beta": 108.12}, "sites": [["Cs", "4e", 0, 0.3637, 0.25], ["Ag", "4e", 0, 0.6765, 0.25], ["La", "4a", 0, 0, 0], ["Br", "4e", 0, 0.0905, 0.25], ["Br", "8f", 0.1171, 0.2031, 0.6019], ["Br", "8f", 0.1882, 0.4262, 0.958]], "relaxed_in": "r²SCAN+rVV10", "starting_structure": "a calculated one from the Alexandria database"}, "ground_state": {"method": "r²SCAN+rVV10", "program": "dft", "energy_above_hull_meV_per_atom": 86, "magnetic_order": "none"}, "notes_on_the_results": {"notes": ["Every transition is moved up by 0.77 eV, which makes the least direct gap 4.30 eV, as in HSE06. That is also its band gap.", "The transition across r²SCAN+rVV10's least direct gap, at Γ, is weak: its Kane energy 2|p|²/m is 0.55 eV, as a mean over polarisations. The first transition at that point whose mean Kane energy is 1 eV or more lies 0.20 eV higher.", "Some polarisation reaches 1 per μm at 4.31 eV, and at 4.52 eV all of them do, a spread of 0.21 eV. The first polarisation lies at 8° from a and the last nearly perpendicular to the ab plane, 89° apart.", "Up to 11 eV, the mean ε₂, smoothed by 0.1 eV, has peaks of 3.0 at 6.3 eV and 3.9 at 8.4 eV.", "Spin–orbit coupling, which is left out, narrows the band gap by 0.08 eV, and may move the onsets by as much."]}, "run_times": {"this_property": ["HSE06 single point with band energies (16 atoms, 12 k-points, bands at 4 k-points): 39 s on 16 vCPUs (Intel Xeon).", "r²SCAN+rVV10 single point with independent-particle optics (16 atoms, 30 k-points, 201 bands, k·p interpolation between the k-points): 3.6 min on 4 vCPUs (Intel Xeon).", "r²SCAN+rVV10 single point with independent-particle optics (16 atoms, 30 k-points, 1 k-point for the optics, 72 empty bands): 86 s on 4 vCPUs (Intel Xeon).", "Together these used 31 vCPU-minutes."]}}